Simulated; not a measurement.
{"formula": "CuNiF4", "space_group": "Cmmm", "property": "Bader charges", "method": {"name": "r²SCAN+U (U = 3 eV on Cu and 2.4 eV on Ni), with Bader's analysis of the density", "program": "our DFT code", "known_error": "In our tests on over 100 crystals, our DFT code's and VASP's mean charges of an element differed by 0.01 e in the median, and by about 0.3 e at most, in perchlorates, where our DFT code's match a calculation with all the electrons."}, "notes": ["A Bader charge is not an oxidation state: in a salt it's usually smaller, and in an alloy it also counts how the atoms share the space.", "Our own script averages the atoms' charges, and gives any maximum of the density on a bond between two like atoms of a non-metal or metalloid to those atoms.", "The remaining notes are on the crystal's structure and ground state.", "In our tests on five chlorides and bromides, the gap in r²SCAN with a U was up to 1.5 eV too narrow. We have tested no fluoride, whose gap may be several eV too narrow.", "r²SCAN+U can choose the wrong magnetic order, or give one to a crystal that really has none.", "Where Cu is beyond divalent, the gap and the moments can be false: r²SCAN with a U gave both to LaCuO₃, whose films are paramagnetic metals (Wang et al., arXiv:2504.07369, 2025)."], "values": {"mean_charges_e": {"Cu": 1.47, "Ni": 1.52, "F": -0.75}, "mean_basin_volumes_Å3": {"Cu": 8.7, "Ni": 8.9, "F": 12.3}}, "structure": {"cell": {"a": 6.387, "b": 6.599, "c": 3.166}, "sites": [["Cu", "2a", 0, 0, 0], ["Ni", "2c", 0.5, 0, 0.5], ["F", "4g", 0.2984, 0, 0], ["F", "4j", 0, 0.2027, 0.5]], "relaxed_in": "r²SCAN+U (U = 3 eV on Cu and 2.4 eV on Ni)", "starting_structure": "a calculated one from the Open Quantum Materials Database"}, "ground_state": {"method": "r²SCAN+U", "program": "our DFT code", "energy_above_hull_meV_per_atom": 18, "magnetic_order": "ferrimagnetic"}, "notes_on_the_results": {"notes": ["The remaining notes are on the crystal's structure and ground state.", "The crystal's relaxation began in space group P2/m with 6 atoms in the primitive cell, and ended within 0.03 Å of the higher symmetry of space group Cmmm.", "Another structure of this formula, one built by analogy with a form of LiCoF₄, in space group P2_1/c, lies 17 meV per atom below the crystal."]}, "run_times": {"this_property": ["Our DFT code, r²SCAN+U single point with Bader charges (6 atoms, 560 k-points, spin-polarised): 44 s on 4 vCPUs (AMD EPYC)."]}}